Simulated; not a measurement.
{"formula": "Hf2MoAg", "space_group": "P4/mmm", "property": "optical response and colour of a metal", "method": {"name": "r²SCAN", "program": "dft", "known_error": "In our tests on 21 metals, its reflectance near 633 nm missed the measured one by 4 percentage points in the median, but by 19 to 28 in copper, TiN and AuAl₂, and in an earlier test by 38 in VN."}, "notes": ["The spectrum is that of independent particles, without local fields or spin–orbit coupling. The free electrons' damping isn't calculated, but taken as 0.1 eV. The transitions between bands are smeared by 0.1 eV, and their lifetimes, which would smooth peaks and dips, are left out.", "A reflectance is a flat surface's at normal incidence, and the colour is that of its mirror reflection in daylight. They and ε are means over polarisations. The film is free-standing and has that mean ε, and the sunlight is AM1.5G. The sphere is far smaller than the wavelength, and a value for a range is a mean over photon energy. The dip is the lowest clear local minimum from 390 to 750 nm, and its place is only rough.", "r²SCAN puts the filled d bands of Ag too high, so any transitions from them begin too low, in a true metal by some tenths of an eV.", "The lowest plasmon is taken as the first energy at which ε₁ rises through zero with an ε₂ under 2, or under 5 if that zero is sharp. The strongest peak of energy loss can lie far higher. Over 8 eV ε₁ often grazes zero, so the plasmon can be many eV wide, and another zero could have counted. Its energy hasn't been tested against measurement."], "structure": {"cell": {"a": 3.366, "c": 6.692}, "sites": [["Hf", "2g", 0, 0, 0.2297], ["Mo", "1c", 0.5, 0.5, 0], ["Ag", "1d", 0.5, 0.5, 0.5]], "relaxed_in": "r²SCAN", "starting_structure": "a calculated one from the Alexandria database"}, "values": {"unscreened_plasma_energy_of_free_electrons_eV": 4.82, "least_unscreened_plasma_energy_over_polarisations_eV": 4.68, "polarisation_of_plasmon_and_onset": "none, as they are those of the mean ε", "lowest_plasmon_eV": 13.79, "interband_onset_eV": null, "reflectance_percent": {"450 nm": 45, "550 nm": 44, "633 nm": 49, "650 nm": 50}, "permittivity_at_633_nm": {"ε1": 1.1, "ε2": 17}, "dip_in_reflectance": {"wavelength_nm": 510, "reflectance_percent": 41}, "interband_ε2": {"0.5 eV": 62, "0.75 eV": 33, "1 eV": 24, "1.25 eV": 21, "1.5 eV": 18, "2 eV": 16, "3 eV": 17, "5 eV": 11}, "colour_CIELAB": {"L*": 73, "a*": 5, "b*": 0, "C*": 5}, "sunlight_absorbed_by_an_opaque_piece_percent": 44, "daylight_through_a_10_nm_film_percent": 31, "width_of_hyperbolic_range_eV": 0.0, "absorption_of_a_small_sphere_in_water_um2_per_um3": {"400 to 700 nm": 13, "700 to 1350 nm": 6.6}, "mean_interband_ε2_from_800_to_2500_nm": 28}, "ground_state": {"method": "r²SCAN", "program": "dft", "energy_above_hull_meV_per_atom": 33, "magnetic_order": "none"}, "notes_on_the_results": {"notes": ["The free electrons' plasma energy is 4.82 eV (4.7 across c and 5.1 along c). The mean ε₁ first rises through zero at 1.55 eV, but with an ε₂ of 18 that is too damped to count as a plasmon. The lowest zero that is sharp, or has little loss, is the plasmon at 13.79 eV.", "Up to 8 eV, the mean ε₂ of the transitions between bands has local peaks of 20 at 3.4 eV and 5.9 at 7.4 eV. It is already over 1 at 0.3 eV, the lowest energy that is looked at, so no onset is given. A clear window, in which it stays under 1 just above the plasmon, is looked for only where the plasmon lies under 5 eV.", "At 633 nm, by axis, ε is 1.3 + 20i across c and 0.60 + 11i along c. Depending on the polarisation, it reflects 52% across c and 42% along c, a contrast of 10 points.", "Between 0.5 and 5 eV, a small sphere of it in water absorbs with its most prominent peak at 2.34 eV, where its cross-section for each volume is 14 μm² per μm³ and ε is 1.2 + 14i for the polarisation that absorbs most. By 5 eV that cross-section has risen further, to 47. The sphere's plasmon needs ε₁ near −3.5 and a small ε₂.", "From 1.24 eV to 1.89 eV, ε₁ is negative for one polarisation and positive for another, and that is the widest of several such stretches. But to count as hyperbolic it has to be larger in size than ε₂ in both, and no such range is 0.05 eV wide. Within that stretch it comes nearest at 1.64 eV, where ε is 4.5 + 22i across c and −4.2 + 12i along c."]}, "run_times": {"this_property": ["r²SCAN single point with independent-particle optics (4 atoms, 810 k-points, 405-point k-mesh for the optics, 82 bands, k·p interpolation between the k-points): 35 s on 4 vCPUs (AMD EPYC)."]}}